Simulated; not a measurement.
{"formula": "KYZnBr6", "space_group": "P-31c", "property": "spin–orbit splittings at the band edges", "method": {"name": "r²SCAN with spin–orbit coupling", "program": "dft", "known_error": "In our tests on 11 semiconductors with no atom heavier than tellurium, r²SCAN's split-off energies were typically 5% under the measured ones (in Carrier and Wei, arXiv:cond-mat/0403409), while its gaps are usually too narrow, and its spin splittings have had only one test against measurement (Sakano et al., arXiv:1205.3005)."}, "notes": ["The bands, and so the gap, were made self-consistent with spin–orbit coupling, with no atom moved.", "The crystal has an inversion, which with time reversal keeps every level twofold, so no band's spins are split.", "The remaining notes are on the crystal's structure and ground state.", "The gap of a halide in r²SCAN+rVV10 is typically 25 to 35% too narrow, by our tests."], "values": {"r²SCAN_gap_without_the_coupling_eV": 4.01, "r²SCAN_gap_with_the_coupling_eV": 3.87, "valence_top_at": "Γ", "conduction_bottom_at": "Γ", "valence_spin_splitting_meV": 0, "valence_spin_splitting_coefficient_α_eV_Å": 0, "conduction_spin_splitting_meV": 0, "conduction_spin_splitting_coefficient_α_eV_Å": 0}, "structure": {"cell": {"a": 7, "c": 13.859}, "sites": [["K", "2b", 0, 0, 0], ["Y", "2c", "1/3", "2/3", 0.25], ["Zn", "2d", "2/3", "1/3", 0.25], ["Br", "12i", 0.0181, 0.3784, 0.6378]], "relaxed_in": "r²SCAN+rVV10", "starting_structure": "a calculated one from the Alexandria database"}, "ground_state": {"method": "r²SCAN+rVV10", "program": "dft", "energy_above_hull_meV_per_atom": 49, "magnetic_order": "none"}, "notes_on_the_results": {"notes": ["Without the coupling, neither edge is a threefold level that lies clear of the other bands, so no split-off energy is given."]}, "run_times": {"this_property": ["r²SCAN single point, 2 runs (18 atoms): 17 s (32 k-points) and 22 s (75 k-points) on 4 vCPUs (Intel Xeon).", "r²SCAN single point with band energies, 2 runs (18 atoms, 32 k-points): 14 s (bands at 16 k-points) and 15 s (bands at 28 k-points) on 16 vCPUs (Intel Xeon).", "r²SCAN+SOC single point with band energies (18 atoms, 32 k-points, with a search for the band edges over many further k-points): 22 s on 16 vCPUs (AMD EPYC).", "Together these used 16 vCPU-minutes."]}}